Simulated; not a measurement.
{"material": "amorphous Zn₅₆Hf₂₄Zr₁₁In₉ oxide", "nominal_atomic_percent": {"Hf": 10.02, "In": 3.76, "O": 58.25, "Zn": 23.38, "Zr": 4.59}, "how_its_cells_were_made": "The learned potential PET-MAD-S 1.6 cooled 6 melts of about 101 atoms (starting temperature 3900 to 4500 K) at 86 to 98 K/ps, with its pressure corrected to DFT's, to 45% of their starting temperature, and then to 300 K in a few ps. VASP, in r²SCAN+rVV10 without spin, then relaxed each glass's atoms and volume at 0 K. Springs kept the hot anions from pairing. So fast a quench leaves more disorder than a real glass has, and the composition may really crystallise or unmix.", "cell": "Number 1 of 6. One cell's values scatter about the glass's.", "atoms_in_the_cell": {"Hf": 10, "In": 4, "O": 60, "Zn": 24, "Zr": 5}, "structure": {"method": "A learned potential's quench, last relaxed in r²SCAN+rVV10 by our DFT code.", "cubic_cell_side_angstrom": 10.876, "positions_angstrom": {"Hf": [[5.6, 4.87, 1.54], [6.08, 6.67, 4.28], [10.68, 3.45, 8.31], [8.33, 10.06, 0.98], [9.38, 0.62, 6.6], [4.01, 9.42, 4.3], [1.7, 1.64, 3.91], [8.96, 7.54, 2.86], [2.11, 5.9, 7.75], [6.04, 0.28, 6.39]], "In": [[0.64, 8.68, 7.36], [4.9, 2.66, 4.11], [10.47, 10.3, 4.06], [7.45, 3.62, 6.55]], "O": [[7.81, 6.77, 9.34], [3.39, 1.64, 10.14], [4.28, 9.8, 6.3], [1.5, 5.09, 0.89], [1.42, 10.34, 10.55], [10.13, 6.14, 3.91], [1.32, 7.11, 6.24], [6.11, 1.68, 10.18], [8.94, 5.09, 7.34], [7.47, 1.17, 7.58], [6.37, 10.62, 1.65], [0.59, 2.72, 10.17], [7.07, 4.84, 0.28], [4.55, 0.99, 7.74], [9.64, 3.72, 1.97], [7.99, 7.49, 4.65], [0.87, 0.39, 2.54], [7.78, 10.12, 9.94], [1.92, 7.79, 0.65], [1.43, 1.81, 7.7], [2.27, 10.56, 4.82], [8.87, 3.21, 9.49], [1.98, 6.1, 3.29], [9.9, 6.49, 1.25], [2.1, 9.97, 8.05], [4.9, 4.9, 3.6], [8.61, 1.22, 0.71], [4.21, 7.45, 4.84], [3.38, 2.01, 2.8], [8.74, 9.68, 3.02], [7.46, 8.17, 1.25], [3.42, 9.39, 2.29], [6.07, 2.35, 5.72], [1.55, 7.48, 8.98], [2.95, 4.23, 8.73], [0.9, 3.49, 3.76], [5.82, 8.66, 3.4], [5.27, 0.22, 4.39], [10.36, 9.78, 6.07], [6.34, 3.02, 2.46], [10.73, 1.3, 5.01], [8.62, 4.02, 4.81], [4.5, 9.4, 10.36], [6.46, 5.65, 5.93], [7.28, 5.9, 2.74], [7.9, 0.09, 5.34], [0.8, 4.33, 6.75], [4.2, 3.94, 0.46], [6.04, 4.01, 8.22], [4.79, 6.79, 1.42], [0.2, 8.51, 3.13], [3.99, 6.88, 8.06], [9.81, 8.42, 8.55], [9.85, 0.5, 8.63], [6.52, 9.35, 7.41], [0.24, 5.34, 9.1], [9.5, 2.62, 6.87], [10.17, 9.35, 0.72], [3.4, 4.97, 6.3], [3.06, 2.12, 5.41]], "Zn": [[2.74, 8.81, 9.73], [3.29, 5.66, 4.57], [5.06, 5.44, 7.29], [7.48, 4.78, 9.26], [6.61, 1.65, 1.2], [0.88, 7.23, 4.43], [6.99, 10.26, 3.73], [8.77, 5.92, 5.56], [2.54, 3.31, 6.85], [3.61, 2.11, 1.02], [0.58, 6.61, 10.66], [2.89, 6.44, 1.61], [4.69, 3.11, 9.33], [1.58, 1.1, 9.54], [8.04, 3.98, 3.0], [4.91, 8.34, 7.46], [10.45, 9.87, 9.74], [9.86, 2.77, 0.4], [8.1, 6.5, 0.36], [7.77, 8.62, 8.63], [4.77, 0.29, 9.61], [10.46, 3.46, 5.26], [9.58, 6.48, 8.52], [2.19, 3.93, 10.44]], "Zr": [[2.82, 0.42, 6.77], [8.01, 1.29, 9.47], [5.25, 8.83, 1.33], [0.23, 4.97, 2.49], [1.31, 9.51, 1.5]]}}, "density": {"method": "The volume that VASP's r²SCAN+rVV10 gave after the learned potential's quench.", "known_error": "It was 4% from the measured density (root mean square) in 45 oxide glasses and dense films.", "g_per_cm3": 6.75}, "thermal_conductivity": {"method": "Calculated by the harmonic theory of Allen and Feldman, in r²SCAN+rVV10 without spin, by our plane-wave PAW DFT code. That relaxed the cell's atoms again at its volume, to 0.003 eV/Å, and found its force constants by perturbation theory, at 500 eV and Γ. They were interpolated to 4×4×4 wavevectors, with the long-ranged forces of the Born charges. A mode's diffusivity sums its couplings to the others by the heat flux, and we gave that sum's delta function a Gaussian's standard deviation of 0.96 meV, which is four spacings of the lower half of the modes. The modes have Bose–Einstein statistics, and the structure is frozen at every temperature. Anharmonicity, the long free paths of sound waves, any electrons' heat and a film's interfaces are left out.", "known_error": "It usually reads low, and it failed its check on films. For about 55 bulk oxide glasses at room temperature, it gave a median 0.8 of the measured value, and 0.65 to 1.1 for eight in ten. About a quarter of those were measured as diffusivities, which we multiplied by our own heat capacities. For 19 oxide and nitride films the median was 0.8 too, but that range was 0.5 to 1.6, and it predicted the changes between one laboratory's films no better than assuming none. In–Zn and In–Ga–Zn oxides read 0.45 to 0.75, and no oxide of Hf or Zr could be checked. Other temperatures are nearly unchecked, and the cold values can be much lower still, as Si₃N₄'s was at 100 K.", "at_300_k_w_per_m_k": 0.792, "along_x_y_and_z_at_300_k_w_per_m_k": [0.773, 0.774, 0.83], "by_temperature_w_per_m_k": {"100 K": 0.42, "150 K": 0.567, "200 K": 0.671, "250 K": 0.743, "300 K": 0.792, "400 K": 0.852, "500 K": 0.884, "600 K": 0.903}}, "dielectric_response": {"method": "Perturbation theory in r²SCAN+rVV10 by our DFT code, on a shifted 2×2×2 mesh, with the ions' part from the harmonic modes at Γ. One soft mode can dominate that part in a cell.", "known_error": "These weren't themselves checked against measurements. In 356 oxide cells both constants were a median 2% above those of a method in VASP, whose static constant erred by about 25% against measured oxides. That one was 1.6 to 1.8 times too high for five of nine films with much La or Zr, and only 0.4 to 0.6 of the four highest measured constants, those of Nb₂O₅, SrTa₂O₆, LaLuO₃ and a bismuth borate.", "electronic_dielectric_constant": 4.2, "static_dielectric_constant": 17.5, "mean_born_charges_e": {"Hf": 4.84, "In": 3.32, "O": -2.31, "Zn": 2.15, "Zr": 5.11}}, "run_times": ["r²SCAN+rVV10 relaxation, perturbation theory with a field and Allen–Feldman sums in our DFT code (103 atoms): 640 s on 16 vCPUs (AMD EPYC)."]}